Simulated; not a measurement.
{"fragment": "cyclo[C(CH3)(SiI)CHCHCHCH]", "formula": "SiC6H7I", "face": "ScSi(010)", "about": "Part of a network of reactions for the thermal atomic layer deposition of ScSi on itself. The slab was cut from the crystal at rev-vdW-DF2's lattice (a = 3.975, b = 9.870, c = 3.658 Å), and is 7.6 Å thick, with its lowest 50% of atoms held and Sc and Si outermost. In rev-vdW-DF2 it had the lowest surface energy of 26 endings of 9 low-index faces that aren't polar, each in its smallest cell, at chemical potentials midway between those of the film's equilibria with its two neighbouring solids. In rev-vdW-DF2's tests of this slab with Cl, CO and an adatom, a finer k-mesh than the energies' moved an energy of adsorption by up to 0.01 eV (0.6%), a wider cell (where the site was the same) by 0.007 eV (0.3%), and more held layers by 0.02 eV (1.1%), where the percentages are of those energies' mean size. Its low work function can bring the program's warning of density in the vacuum, but 7.5 Å more vacuum moved the energies of HN(CH₃)₂, CH₃ and Br by at most 0.001 eV (0.1% of their binding).", "method": "Plane-wave PAW DFT. rev-vdW-DF2 made the structures and vibrations, from starts that learned potentials proposed, and r²SCAN+rVV10, optB88-vdW and RPBE are single points on those structures. optB88-vdW is close kin to rev-vdW-DF2, so their agreement shows little, and RPBE has no dispersion, so it binds large fragments too weakly. A star marks what is adsorbed. Each fragment is alone in its cell on a clean face, where a film that grows is crowded and rough. Energies are electronic, with no zero-point energy unless they say so. The slab is Sc32Si32, with its lowest 32 atoms held, in a cell of 1.16 nm² by 25 Å, with a dipole correction. Its k-mesh is 2×2 shifted for structures and 3×3 for energies, which are extrapolated from a Gaussian smearing of 0.2 eV. Each energy had a search for lower electronic states. rev-vdW-DF2's also tested for a magnet, and the other methods have spin only where it found one. Free molecules and solids were relaxed in rev-vdW-DF2 too, in cells and meshes of their own, and each method has one cutoff for them and the slab. Atoms count as bonded within 1.22 times the sum of their covalent radii plus 0.1 Å, and hollows of different stacking aren't told apart. Wavenumbers are with the slab held still, so by the reduced mass the stretch of a bond to one of its atoms is too low, by up to about half where that atom is much the lighter.", "search": "The learned potential PET-MAD relaxed 112 starts, which were made by docking it at random sites. It then tried 96 changes to the lowest. Another learned potential relaxed 144 more starts. DFT relaxed 3 of the proposed structures.", "known_errors": ["Against 9 binding energies of H, O and small molecules on Ru, Rh and Ir, derived from measurements, the mean absolute error was 0.33 eV (29% of the mean size) in rev-vdW-DF2, 0.49 (43%) in r²SCAN+rVV10, 0.33 (29%) in optB88-vdW and 0.29 (25%) in RPBE. In rev-vdW-DF2, all of them were too strong. RPBE's error is mostly that of NH₃ and two alkanes, which it binds too weakly or not at all. In rev-vdW-DF2, 7 differences between them of over 0.2 eV (0.61 on average) were 25% off, and 100% had the right sign. So rev-vdW-DF2 missed our pass mark (0.2 eV and 25%, with differences under 50% off and 85% right in sign). Trends between faces are barely tested. No measured case had a halogen, a precursor or a large ligand, or was on Mo or a compound.", "A random 75 early fragments were searched again, about three times as hard and from another seed. In rev-vdW-DF2 that found a state over 0.1 eV lower (3% of a mean formation energy) in 6 of them, by at most 0.8 eV. The larger ones among them had had about 50 to 65 starts on PET-MAD, where later ones have 112."], "first_starts_that_became_something_else_on_PET-MAD": {"cyclo[C(CH3)(Si)CHCHCHCH]* + I*": 70, "[CH3][C]12[CH][CH][CH][CH]1[Si]2[I]*": 18, "(MeCp)* + I* + Si*": 12, "cyclo[C(CH3)CH(Si)CHCHCH]* + I*": 6, "others": 4}, "formation_energy_eV": {"reaction": "6 CH4(g) + SiH4(g) + HI(g) → cyclo[C(CH3)(SiI)CHCHCHCH]* + 11 H2(g)", "rev-vdW-DF2": 5.05, "r²SCAN+rVV10": 5.97, "optB88-vdW": 4.96, "RPBE": 7.6, "range": "2.64 eV, 45% of their mean size (1.01 eV without RPBE)", "signs": "agree"}, "in_rev-vdW-DF2": {"bonded": "Si to 2 Sc and 1 Si; I to 1 Sc; C to 1 Sc; H to 1 Sc; C to 2 Sc", "bonds_to_the_slab_Å": {"Si6–Si(s)": [2.57], "Si6–Sc(s)": [2.58, 3.11], "I7–Sc(s)": [2.9], "C12–Sc(s)": [2.15], "H13–Sc(s)": [1.97], "C14–Sc(s)": [2.4, 2.58]}, "own_bonds_Å": {"C1–C5": 1.53, "C5–Si6": 1.98, "Si6–I7": 2.75, "C5–C8": 1.5, "C8–C10": 1.35, "C10–C12": 1.48, "C12–H13": 1.17, "C5–C14": 1.55, "C12–C14": 1.54}, "bader_charge_e": -1.71, "bader_charges_e": {"C1": -0.02, "C5": -0.53, "Si6": 0.41, "I7": -0.53, "C8": -0.06, "C10": -0.03, "C12": -0.36, "C14": -0.43}, "work_function_eV": {"clean": 2.93, "with_it": 3.65}, "d_band_centre_of_the_bonded_atoms_when_clean_eV": 1.38, "largest_move_of_a_slab_atom_Å": 0.24, "wavenumbers_cm-1": "31 47 86 95 99 114 136 162 223 249 259 273 291 345 392 443 555 626 740 762 794 805 858 895 921 967 1035 1052 1087 1111 1130 1176 1304 1346 1412 1418 1451 1533 2310 2561 2830 2925 2986 3066 3091", "poses_and_their_eV_above_it_on_the_structures_mesh": [["Si to 2 Sc and 1 Si; I to 1 Sc; C to 1 Sc; H to 1 Sc; C to 2 Sc", 0.0], ["C to 1 Sc (×2); Si to 2 Sc and 1 Si; I to 1 Sc; H to 1 Sc (×2); C to 2 Sc", 0.3]], "structure_Å": "C1 0.00 0.00 3.17; H2 0.19 0.72 3.97; H3 -0.83 -0.65 3.49; H4 -0.34 0.61 2.30; C5 1.23 -0.86 2.85; Si6 2.49 0.32 1.88; I7 4.95 -0.26 2.99; C8 1.74 -1.63 4.02; H9 1.85 -1.20 5.02; C10 2.08 -2.89 3.66; H11 2.57 -3.62 4.31; C12 1.90 -3.09 2.21; H13 2.98 -2.86 1.83; C14 0.95 -1.96 1.79; H15 -0.10 -2.34 1.97; Si(s) 2.17 -0.73 -0.44; Sc(s) 1.92 1.99 -0.01; Sc(s) 4.82 -0.79 0.14; Sc(s) 2.23 -3.44 0.11; Sc(s) -0.48 -0.89 0.18"}, "doubts": ["Some of these results are doubtful; see the notes after them."], "notes_on_the_results": {"doubts": ["In DFT 1 of its 3 starts didn't stay whole, and the lowest of those became (MeCp)* + I* + Si*, so this minimum may be a high and short-lived one, whose energy is no guide to how strongly the face binds it."]}, "run_times": ["a search for a fragment's poses with the learned potential PET-MAD (79 atoms): 1,303 s on 16 vCPUs (Intel Xeon).", "relaxations with a learned potential, and not DFT (79 atoms): 41 s on one shared H100.", "rev-vdW-DF2 relaxation of a slab, 4 runs (64 to 79 atoms): 66 to 1,042 s each on 16 vCPUs (AMD EPYC, Intel Xeon).", "rev-vdW-DF2 single point on a slab, with a search for lower electronic states, 3 runs (64 to 79 atoms): 26 to 687 s each on 16 vCPUs (AMD EPYC, Intel Xeon).", "r²SCAN+rVV10 single point on a slab, with a search for lower electronic states, 2 runs (64 to 79 atoms): 99 to 238 s each on 16 vCPUs (AMD EPYC, Intel Xeon).", "optB88-vdW single point on a slab, with a search for lower electronic states, 2 runs (64 to 79 atoms): 34 to 62 s each on 16 vCPUs (AMD EPYC).", "RPBE single point on a slab, with a search for lower electronic states, 2 runs (64 to 79 atoms): 28 to 48 s each on 16 vCPUs (AMD EPYC, Intel Xeon).", "rev-vdW-DF2 force constants of an adsorbate by finite differences in the DFT code, 3 runs (79 atoms): 302 to 628 s each on 16 vCPUs (AMD EPYC, Intel Xeon)."]}